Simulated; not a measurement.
{"formula": "Rb2ZrTiS5", "space_group": "Cmc2_1", "property": "band gap", "method": {"name": "HSE06, without phonons or spin–orbit coupling, but for the values that name the coupling", "program": "dft", "known_error": "In our tests on 150 semiconductors to which it gave 1 to 4 eV, HSE06 missed the measured gap by 0.3 eV on average, and was up to about 1 eV too narrow in ionic ones."}, "notes": ["HSE06's band edges were sought on its k-mesh, at points where the ground state's bands lie at or near their edges, and where its own levels pointed to a narrower gap. So a place that symmetry doesn't fix is usually taken from those bands, and is only rough.", "Coordinates of k are in the reciprocal axes of the conventional cell."], "structure": {"cell": {"a": 3.887, "b": 18.43, "c": 13.874}, "sites": [["Rb", "4a", 0, 0.1229, 0], ["Rb", "4a", 0, 0.1361, 0.3603], ["Zr", "4a", 0, 0.2082, 0.6525], ["Ti", "4a", 0, 0.4373, 0.2504], ["S", "4a", 0, 0.0481, 0.6587], ["S", "4a", 0, 0.3038, 0.0375], ["S", "4a", 0, 0.3168, 0.2893], ["S", "4a", 0, 0.3325, 0.6787], ["S", "4a", 0, 0.4948, 0.3846]], "relaxed_in": "r²SCAN+rVV10", "starting_structure": "a calculated one from the Alexandria database"}, "values": {"band_gap_eV": 2.6, "gap_type": "indirect", "valence_top_at": "near k = (0.16, 1, 0)", "conduction_bottom_at": "near k = (0.4, 0.67, 0)", "least_direct_gap_eV": 2.7, "least_direct_gap_at": "near k = (0.2, 1, 0)", "band_gap_with_spin_orbit_eV": 2.58}, "ground_state": {"method": "r²SCAN+rVV10", "program": "dft", "energy_above_hull_meV_per_atom": 54, "band_gap_eV": 1.89, "magnetic_order": "none"}, "notes_on_the_results": {"notes": ["The gap with spin–orbit coupling is HSE06's, less the 0.02 eV that the coupling takes from the gap in r²SCAN on this structure."]}, "run_times": {"this_property": ["HSE06 single point with band energies (18 atoms, 20 k-points, bands at 5 k-points): 33 s on 16 vCPUs (Intel Xeon).", "r²SCAN single point, 2 runs (18 atoms): 21 s (20 k-points) and 49 s (80 k-points) on 4 vCPUs (Intel Xeon).", "r²SCAN single point with band energies, 2 runs (18 atoms, 20 k-points): 20 s (bands at 49 k-points) and 28 s (bands at 66 k-points) on 16 vCPUs (Intel Xeon).", "r²SCAN single point with band energies, 2 runs (18 atoms, 20 k-points, bands at 14 k-points): 28 to 43 s each on 4 vCPUs (Intel Xeon).", "r²SCAN+SOC single point with band energies (18 atoms, 20 k-points, with a search for the band edges over many further k-points): 2.9 min on 16 vCPUs (Intel Xeon).", "Together these used 78 vCPU-minutes.", "Of these, the runs added for a study of the band edges with spin–orbit coupling (methods run: r²SCAN, r²SCAN+SOC) used 69 vCPU-minutes.", "A calculation may also rest on runs that weren't added for it."]}}